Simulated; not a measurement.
{"formula": "Cu3VTe4", "space_group": "P-43m", "property": "point defect", "of": {"defect": "interstitial Te"}, "method": {"name": "HSE06 supercell at one k-point, with the atoms held where r²SCAN+rVV10 left them after a search in PBEsol, and corrected for its size", "program": "VASP 6.6.1, with our DFT code for the band gap and the permittivities, and pydefect 0.10.1 for the correction", "known_error": "This sort of defect wasn't checked systematically, but donors' levels deeper than 0.1 eV were 0.3 eV from measured ones on average, and anion vacancies' 0.5 eV."}, "notes": ["Charges from +2 to −2 were calculated, in a supercell of 48 atoms whose images lie 10.1 Å apart. There, at one mean-value k-point, away from Γ, VASP relaxed 23 defect structures with PBEsol, and then, with r²SCAN+rVV10, the best at each charge that the defect held. A relaxation stops, often at its first step in the second functional, once it is predicted to gain under 4 meV more in the first or 8 meV in the second, and that gain is counted. One that runs out of steps may have up to 50 meV left. The size correction (after Kumagai and Oba) uses a static permittivity of 11.4.", "Each charge's spin was chosen at a k-point that splits degenerate levels, and in PBEsol unless another came close there, so a higher one may be the true one. Only its likeliest places were calculated, so a lower one may have been missed. Only the nearest neighbours are listed, so longer bonds may be left out.", "The remaining notes are on the crystal's structure and ground state.", "r²SCAN+rVV10 puts Cu's and Ag's filled d levels too high, so such a compound's gap is typically 0.6 to 1.1 eV too narrow, and can close."], "caution": "Some of these results are doubtful; see the notes after them.", "values": {"host_band_gap_eV": 1.1, "stable_charges": null, "transition_levels": [{"charges": "+2/+1", "above_valence_band_eV": null, "below_conduction_band_eV": null}, {"charges": "+1/-1", "above_valence_band_eV": null, "below_conduction_band_eV": null}]}, "structure": {"cell": {"a": 5.846}, "sites": [["Cu", "3c", 0, 0.5, 0.5], ["V", "1b", 0.5, 0.5, 0.5], ["Te", "4e", 0.2467, 0.2467, 0.2467]], "relaxed_in": "r²SCAN+rVV10", "starting_structure": "a calculated one from the Materials Project"}, "ground_state": {"method": "r²SCAN+rVV10", "program": "our DFT code", "energy_above_hull_meV_per_atom": 0, "magnetic_order": "none"}, "notes_on_the_results": {"notes": ["VASP then ran HSE06 on four of the defect's structures and on the perfect cell, with the atoms held. Those are the states that were stable in r²SCAN or might become so, and the hybrid hasn't tested any other charge. The valence-band top is the perfect cell's highest level, moved by r²SCAN's step from its k-point to the true top, and the gap of 1.1 eV is HSE06's by our DFT code. These values leave out spin–orbit coupling, which narrows the ground state's gap by 0.09 eV.", "As the Fermi level rises through the gap, the defect's charge seems to go from +2 to +1, then −1. (+2/+1) isn't settled, and came out 0.02 eV above the valence-band top and 1.08 eV below the conduction-band bottom. (+1/−1) isn't settled: at a charge of 0, a further hole may well be held like the one before it, but this method can't show by how much. Whatever that state's energy, the charges +1 and −1 cross 0.33 eV above the valence-band top and 0.77 eV below the conduction-band bottom, so the acceptor level is at least that deep. The charge of +1 may not be stable at all, since the state at a charge of 0 may lie lower.", "Counting from the valence-band top, the study from r²SCAN+rVV10's energies, in the same gap, has (+2/+1) at 0.29 eV; (+1/−1) at 0.58 eV.", "At a charge of −1, with one unpaired electron and 69% of the atoms' spin on six V, it has 1 Cu at 2.47 Å and 1 Te at 2.62 Å, and one Te atom has moved 1.5 Å away from it. At a charge of +1, with one unpaired electron and 64% of the atoms' spin on six V, it has 2 Cu at 2.58 to 2.67 Å, 1 Te at 2.69 Å and 1 V at 2.73 Å, and one Te atom has moved 1.3 Å away from it. At a charge of +2, it has 2 Cu at 2.60 to 2.62 Å, 2 Te at 2.69 to 3.14 Å and 1 V at 2.76 Å, and one Te atom has moved 1.2 Å away from it.", "At a charge of +1 and −1 the host's own atoms have taken moments in the hybrid, which the runs without spin lack. That can make it far too stable, so these levels and energies can't be trusted. That near the valence-band top, and at so high a charge, (+2/+1) may not lie in the gap at all, given the error of the correction for the cell's size.", "These further numbers aren't settled. By HSE06's own states, at +2, +1, 0 and −1, (0/−1) lies 0.01 eV inside the valence band."]}, "run_times": {"this_property": ["Our DFT code, r²SCAN single point, 2 runs (8 atoms): 5 s (54 k-points) and 9 s (256 k-points) on 4 vCPUs (Intel Xeon).", "Our DFT code, r²SCAN single point with band energies (8 atoms, 108 k-points, bands at 51 k-points): 8 s on 16 vCPUs (Intel Xeon).", "Our DFT code, r²SCAN single point with band energies, 2 runs (8 atoms): 7 s (108 k-points, bands at 44 k-points) and 7 s (5×5×5 k-mesh, bands at 4 k-points) on 4 vCPUs.", "Our DFT code, HSE06 single point with band energies (8 atoms, 5×5×5 k-mesh, bands at 4 k-points): 96 s on 16 vCPUs (AMD EPYC).", "Our DFT code, HSE06 single point (8 atoms, 5×5×5 k-mesh): 23 s on 16 vCPUs (AMD EPYC).", "Our DFT code, r²SCAN DFPT Γ-point phonons, permittivity and Born charges with their ground state (8 atoms, 108 k-points, further k-points of its own for the field's response): 1.8 min on 4 vCPUs (Intel Xeon 6975P-C).", "pydefect, finite-size charge corrections, 23 runs: 2 to 3 s each on 4 vCPUs, summing to 52 s.", "Its runs, timed or not, include those on the perfect crystal, and the semilocal search for the defect's structures."]}}